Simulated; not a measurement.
{"formula": "Nb7W", "space_group": "I4/mmm", "property": "optical response and colour of a metal", "method": {"name": "r²SCAN", "program": "dft", "known_error": "In our tests on 21 metals, its reflectance near 633 nm missed the measured one by 4 percentage points in the median, but by 19 to 28 in copper, TiN and AuAl₂, and in an earlier test by 38 in VN."}, "notes": ["The spectrum is that of independent particles, without local fields or spin–orbit coupling. The free electrons' damping isn't calculated, but taken as 0.1 eV. The transitions between bands are smeared by 0.1 eV, and their lifetimes, which would smooth peaks and dips, are left out.", "A reflectance is a flat surface's at normal incidence, and the colour is that of its mirror reflection in daylight. They and ε are means over polarisations. The film is free-standing and has that mean ε, and the sunlight is AM1.5G. The sphere is far smaller than the wavelength, and a value for a range is a mean over photon energy.", "The lowest plasmon is taken as the first energy at which ε₁ rises through zero with an ε₂ under 2, or under 5 if that zero is sharp. The strongest peak of energy loss can lie far higher. Over 8 eV ε₁ often grazes zero, so the plasmon can be many eV wide, and another zero could have counted. Its energy hasn't been tested against measurement."], "values": {"unscreened_plasma_energy_of_free_electrons_eV": 7.77, "least_unscreened_plasma_energy_over_polarisations_eV": 7.1, "polarisation_of_plasmon_and_onset": "across c", "lowest_plasmon_eV": 11.2, "interband_onset_eV": null, "reflectance_percent": {"450 nm": 57, "550 nm": 55, "633 nm": 57, "650 nm": 57}, "permittivity_at_633_nm": {"ε1": -2.2, "ε2": 21}, "interband_ε2": {"0.5 eV": 45, "0.75 eV": 13, "1 eV": 9.0, "1.25 eV": 11, "1.5 eV": 15, "2 eV": 20, "3 eV": 20, "5 eV": 24}, "plasmonic_quality_−ε1/ε2_at_633_nm": 0.1, "colour_CIELAB": {"L*": 79, "a*": 2, "b*": -1, "C*": 2}, "sunlight_absorbed_by_an_opaque_piece_percent": 31, "daylight_through_a_10_nm_film_percent": 20, "width_of_hyperbolic_range_eV": 0.0, "absorption_of_a_small_sphere_in_water_um2_per_um3": {"400 to 700 nm": 12, "700 to 1350 nm": 4.8}, "mean_interband_ε2_from_800_to_2500_nm": 15}, "structure": {"cell": {"a": 4.641, "c": 13.149}, "sites": [["Nb", "2a", 0, 0, 0], ["Nb", "4e", 0, 0, 0.2511], ["Nb", "8g", 0, 0.5, 0.1226], ["W", "2b", 0, 0, 0.5]], "relaxed_in": "r²SCAN", "starting_structure": "a calculated one from the Alexandria database"}, "ground_state": {"method": "r²SCAN", "program": "dft", "energy_above_hull_meV_per_atom": 7, "magnetic_order": "none"}, "notes_on_the_results": {"notes": ["The free electrons' plasma energy is 7.77 eV (8.1 across c and 7.1 along c). The plasmon is given for light polarised across c, where the crystal conducts best. That polarisation's ε₁ first rises through zero at 2.41 eV, but with an ε₂ of 21 that is too damped to count as a plasmon. The lowest zero that is sharp, or has little loss, is the plasmon at 11.20 eV.", "Up to 8 eV, the mean ε₂ of the transitions between bands has local peaks of 23 at 2.7 eV and 27 at 4.8 eV. For light polarised across c, the ε₂ of the transitions between bands is already over 1 at 0.3 eV, the lowest energy that is looked at, so no onset is given. A clear window, in which it stays under 1 just above the plasmon, is looked for only where the plasmon lies under 5 eV.", "Between 0.5 and 5 eV, a small sphere of it in water absorbs with its most prominent peak at 3.76 eV, where its cross-section for each volume is 27 μm² per μm³ and ε is −0.23 + 14i for the polarisation that absorbs most. The sphere's plasmon needs ε₁ near −3.5 and a small ε₂."]}, "run_times": {"this_property": ["r²SCAN single point with independent-particle optics (8 atoms, 400 k-points, 83 empty bands): 20 min on 4 vCPUs (AMD EPYC)."]}}